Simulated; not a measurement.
{"formula": "C4H14Br4N2Pd", "space_group": "P2_1/c", "property": "Bader charges", "method": {"name": "r²SCAN+rVV10, with Bader's analysis of the density", "program": "our DFT code", "known_error": "In our tests on over 100 crystals, our DFT code's and VASP's mean charges of an element differed by 0.01 e in the median, and by about 0.3 e at most, in perchlorates, where our DFT code's match a calculation with all the electrons."}, "notes": ["Sites are numbered by element in the order of the structure's list, and are given only where an element's atoms differ by 0.05 e or more.", "A Bader charge is not an oxidation state: in a salt it's usually smaller, and in an alloy it also counts how the atoms share the space.", "Our own script averages the atoms' charges, and gives any maximum of the density on a bond between two like atoms of a non-metal or metalloid to those atoms.", "The remaining notes are on the crystal's structure and ground state.", "In our tests on compounds of Rh, Ir, Pd, Pt or Au with oxygen or a halogen, the gap in r²SCAN+rVV10 was typically 30 to 50% narrower than HSE06's, which may itself be too wide."], "values": {"mean_charges_e": {"N": -1.12, "H": 0.23, "Pd": 0.48, "C": 0.15, "Br": -0.5}, "charges_of_unlike_sites_e": {"H1": 0.47, "H2": 0.47, "H3": 0.47, "H4": 0.08, "H5": 0.02, "H6": 0.07, "H7": 0.02, "C1": 0.28, "C2": 0.02}, "mean_basin_volumes_Å3": {"N": 12.6, "H": 4.8, "Pd": 17.8, "C": 8.2, "Br": 34.2}}, "structure": {"cell": {"a": 9.259, "b": 7.794, "c": 7.978, "beta": 103.17}, "sites": [["N", "4e", 0.2256, 0.0376, 0.5608], ["H", "4e", 0.1557, 0.0473, 0.6439], ["H", "4e", 0.1685, 0.5236, 0.9507], ["H", "4e", 0.2474, 0.1626, 0.5305], ["H", "4e", 0.3243, 0.6832, 0.1799], ["H", "4e", 0.4038, 0.6442, 0.9018], ["H", "4e", 0.4162, 0.4902, 0.2583], ["H", "4e", 0.4499, 0.1745, 0.417], ["Pd", "2a", 0, 0, 0], ["C", "4e", 0.3625, 0.56, 0.1424], ["C", "4e", 0.4647, 0.5833, 0.0208], ["Br", "4e", 0.0311, 0.7155, 0.7338], ["Br", "4e", 0.2728, 0.0373, 0.0553]], "relaxed_in": "r²SCAN+rVV10", "starting_structure": "a measured one from the Crystallography Open Database"}, "ground_state": {"method": "r²SCAN+rVV10", "program": "our DFT code", "energy_above_hull_meV_per_atom": 40, "magnetic_order": "none"}, "run_times": {"this_property": ["Our DFT code, r²SCAN+rVV10 single point with Bader charges (50 atoms, 72 k-points): 13 s on 16 vCPUs (AMD EPYC)."]}}